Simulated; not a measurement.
{"formula": "Ba3Te2O9", "space_group": "P6_3/mmc", "property": "Seebeck coefficient against doping and temperature", "of": {"carriers": "holes"}, "method": {"name": "Boltzmann equation at a constant relaxation time, on r²SCAN's bands with spin–orbit coupling", "program": "The DFT code and BoltzTraP2 26.3.1", "known_error": "In our only tests with gaps over 1 eV in r²SCAN, on three oxides and TiCoSb, whose gaps reach 2.2 eV, it fell short of all 14 measured coefficients, typically by a third. Our checks add no k-points between the lines that a note describes, so a value can occasionally be off by several times what they show, above all where many bands cross near an edge, as in a supercell."}, "notes": ["Each mass is that of one parabolic band with as many holes and the same conductivity or Seebeck coefficient.", "The values without an axis are for grains of all orientations side by side.", "While one sign of carrier conducts, the coefficient depends on how the relaxation time changes with energy, and not on its length. The second set of values has scattering in proportion to the density of states, which in doped crystals missed measurements by more, nearly always falling short, and sometimes had the wrong sign.", "Doping only moves the Fermi level in the static crystal's bands, which is crude at 10²¹ per cm³. Phonon drag and polarons are left out, and whether the crystal can be so doped or so heated isn't calculated.", "The remaining notes are on the crystal's structure and ground state.", "The gap in r²SCAN is typically 20 to 30% too narrow, by our tests."], "caution": "Some of these results are doubtful; see the notes after them.", "values": {"net_doping_per_cm3": [1e+18, 1e+19, 1e+20, 1e+21], "seebeck_coefficient_microvolt_per_K": {"300 K": [661, 464, 278, 123], "600 K": [764, 566, 368, 178], "900 K": [812, 614, 416, 221]}, "seebeck_coefficient_with_scattering_by_density_of_states_microvolt_per_K": {"300 K": [550, 352, 164, 41], "600 K": [674, 476, 281, 105], "900 K": [741, 543, 345, 156]}, "seebeck_coefficient_by_axis_microvolt_per_K": {"a": {"300 K": [652, 456, 271, 121], "600 K": [761, 563, 366, 177], "900 K": [812, 613, 415, 221]}, "c": {"300 K": [null, null, null, null], "600 K": [null, null, null, null], "900 K": [null, null, null, null]}}, "conductivity_over_relaxation_time_1e18_per_ohm_m_s": {"300 K": [0.0094, 0.094, 0.9, 7.3], "600 K": [0.0059, 0.059, 0.58, 5.0], "900 K": [0.004, 0.04, 0.4, 3.6]}, "conductivity_over_relaxation_time_by_axis_1e18_per_ohm_m_s": {"a": {"300 K": [0.0094, 0.094, 0.89, 6.9], "600 K": [0.0056, 0.056, 0.55, 4.7], "900 K": [0.0038, 0.038, 0.38, 3.4]}, "c": {"300 K": [null, null, null, null], "600 K": [null, null, null, null], "900 K": [null, null, null, null]}}, "fermi_level_below_the_valence_band_top_eV": {"300 K": [-0.12, -0.07, 0.0, 0.08], "600 K": [-0.33, -0.21, -0.09, 0.04], "900 K": [-0.57, -0.39, -0.21, -0.02]}, "conductivity_mass_in_electron_masses": {"300 K": [3.0, 3.0, 3.1, 3.8], "600 K": [4.8, 4.8, 4.9, 5.6], "900 K": [7.0, 7.0, 7.0, 7.8]}, "seebeck_mass_in_electron_masses": {"300 K": [3.7, 3.7, 4.0, 4.7], "600 K": [4.1, 4.1, 4.1, 3.9], "900 K": [3.9, 3.9, 3.9, 3.8]}, "highest_power_factor_over_relaxation_time_1e10_W_per_m_K2_s": {"300 K": 12, "600 K": 16, "900 K": 18}, "doping_at_that_power_factor_per_cm3": {"300 K": 6e+20, "600 K": 9e+20, "900 K": 1e+21}, "seebeck_coefficient_at_that_power_factor_microvolt_per_K": {"300 K": 154, "600 K": 187, "900 K": 221}, "gap_of_these_bands_eV": 3.41}, "structure": {"cell": {"a": 5.88, "c": 14.359}, "sites": [["Ba", "2c", "1/3", "2/3", 0.25], ["Ba", "4f", "1/3", "2/3", 0.5608], ["Te", "4e", 0, 0, 0.1495], ["O", "6h", 0.8572, 0.7144, 0.25], ["O", "12k", 0.1634, 0.3268, 0.0911]], "relaxed_in": "r²SCAN", "starting_structure": "a measured one from the Crystallography Open Database"}, "ground_state": {"method": "r²SCAN", "program": "dft", "energy_above_hull_meV_per_atom": 0, "magnetic_order": "none"}, "notes_on_the_results": {"notes": ["The bands have a gap of 3.41 eV, against a gap of 3.40 eV without spin–orbit coupling.", "The sums count the calculated bands' states within 1.2 eV of the band edges, with BoltzTraP2's limit on the Fermi function's argument (fd._FD_XMAX) set to 60. For the second set, our script finds the mean squared velocity at each energy in bins of 0.005 meV, on up to eight randomly shifted k-meshes.", "BoltzTraP2 interpolated the bands from 84 k-points that symmetry leaves distinct, and misses further points near the edges by about 2 meV. The crystal's lattice planes lie up to 14.4 Å apart, so each k-point near a band edge was put on a line of 12 across the zone, at right angles to those planes. As a check, the sums were repeated with lines of half as many, and with a Fourier series that is smoother from one line to the next, each time with other random shifts. That changes the given tables of Seebeck coefficients and conductivities by 4% or less, with a coefficient's size taken as at least 86 μV/K and at most 500. Any that it changes by over 5%, or doesn't give, is null, as is an axis's coefficient wherever its conductivity is. So is any mass or power factor that rests on one, or itself changes by over 10%, or whose best doping isn't settled.", "The highest power factor is sought among the dopings of 10¹⁷ to 10²¹ per cm³ that give the coefficient the carriers' own sign, and leave the Fermi level within 0.5 eV of the gap. At 900 K it is still rising at one of those limits."]}, "run_times": {"this_property": ["r²SCAN+SOC single point with band energies, 2 runs (28 atoms, 32 k-points): 24 s (bands at 16 k-points) and 46 s (bands at 41 k-points) on 16 vCPUs (AMD EPYC).", "r²SCAN+SOC single point with band energies (28 atoms, 32 k-points, bands at 61 k-points): 2.7 min on 16 vCPUs (Intel Xeon).", "BoltzTraP2, band interpolation and Boltzmann transport, 3 runs (28 atoms, 28 bands): from 13 s (48 irreducible k-points) to 18 s (84 irreducible k-points) on 4 vCPUs (AMD EPYC), summing to 46 s.", "Together these used 65 vCPU-minutes."]}}